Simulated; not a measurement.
{"formula": "MnRu3Si2", "space_group": "P4/mmm", "property": "orbital make-up of the electronic states", "method": {"name": "r²SCAN, with Löwdin's projections of the states", "program": "our DFT code", "known_error": "In our tests on 61 crystals, our DFT code and VASP agreed within 0.05 eV on a centre and 1 point on a share nine times in ten, but another choice of orbitals often changes a share by 10 to 60% of itself, and typically moves a centre by 0.1 eV, or by 0.3 for an early metal's d and 0.7 for a metal's p."}, "notes": ["Our DFT code projects the states on free atoms' orbitals, made orthogonal by Löwdin's method, and our own script averages over energy, so counts and shares are approximate.", "A shell's centre is the mean energy of the middle 80% of its filled states, over all its element's atoms, and its marks are the means around their 10% and 90% points. Its count includes its share of the bonds, so a formally empty shell has one too.", "Energies are from the Fermi level, and states are counted down to −12 eV, or −17 for Si 3p. A shell may have gaps between its marks, so its centre is a mean and needn't be a level. Weight in a distant band can pull a mark far out, and the centre too.", "Densities of states are of both spins, and are converged to about 5%, except beside narrow peaks and in dips. Those at the Fermi level are averaged over about 0.1 eV, so beside a steep edge they take in its tail.", "The rest of the states lies in shells that aren't named, such as most elements' outer s, or in no orbital, as between the atoms. Most metals' empty p shells aren't projected on, so their neighbours' counts and shares take in part of that weight.", "The remaining notes are on the crystal's structure and ground state.", "r²SCAN can give a metal moments that are too large, or that the real one lacks, and can choose the wrong order."], "caution": "The crystal's structure or ground state is in some doubt; see the notes after the results.", "structure": {"cell": {"a": 2.92, "c": 8.953}, "sites": [["Mn", "1a", 0, 0, 0], ["Ru", "1d", 0.5, 0.5, 0.5], ["Ru", "2h", 0.5, 0.5, 0.1828], ["Si", "2g", 0, 0, 0.3335]], "relaxed_in": "r²SCAN", "starting_structure": "a calculated one from the Alexandria database"}, "values": {"filled_shells": {"Mn 3d": {"electrons_per_atom": 5.5, "centre_eV": -2.85, "lower_mark_eV": -4.7, "upper_mark_eV": -0.9}, "Ru 4d": {"electrons_per_atom": 7.6, "centre_eV": -2.95, "lower_mark_eV": -6.1, "upper_mark_eV": -0.9}, "Si 3p": {"electrons_per_atom": 2.6, "centre_eV": -5.0, "lower_mark_eV": -8.5, "upper_mark_eV": -1.7}}, "states_at_the_fermi_level_per_eV_per_atom": 0.43, "mean_states_per_eV_per_atom_in_ranges_from_the_fermi_level": {"−1.5 to 0 eV": 0.76, "−0.3 to 0 eV": 0.43, "0 to 0.3 eV": 0.36, "0 to 1.5 eV": 0.34}, "shares_at_the_fermi_level_percent": {"Ru 4d": 59, "Mn 3d": 21, "Si 3p": 8, "the rest": 12}, "states_at_the_fermi_level_per_eV_per_atom_of_its_element": {"Mn 3d": 0.53, "Ru 4d": 0.51, "Si 3p": 0.1}}, "ground_state": {"method": "r²SCAN", "program": "our DFT code", "energy_above_hull_meV_per_atom": 61, "magnetic_order": "antiferromagnetic"}, "notes_on_the_results": {"notes": ["Within 1.5 eV of the Fermi level the density of states, per eV and atom and averaged over about 0.1 eV, is highest (1.09) at the lower end of that range. Within 1.5 eV of the Fermi level it is lowest (0.24) at +0.95 eV.", "The remaining notes are on the crystal's structure and ground state.", "In its magnetic order, a distortion shifts atoms by up to 0.01 Å, which is averaged out in the structure that is given."]}, "run_times": {"this_property": ["Our DFT code, r²SCAN single point with density of states (24 atoms, 225 k-points, 1,296-point k-mesh for the density of states, spin-polarised): 2.2 min on 16 vCPUs (Intel Xeon)."]}}